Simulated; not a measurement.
{"formula": "Cs2RbPaSe4", "space_group": "P2/m", "property": "refractive index and optical absorption", "method": {"name": "r²SCAN+rVV10 by independent particles, moved to HSE06's gap, without excitons, local fields, phonons or spin–orbit coupling", "program": "dft", "known_error": "In our tests on 54 crystals with direct gaps over 1.2 eV, it missed the refractive index measured below the gap by 3% on average, while Abbe numbers were about a quarter too high, and absorption near the edge was often only half the measured."}, "notes": ["If p, d or f levels of Pa form a band edge, spin–orbit coupling mixes them, which can brighten a weak or forbidden transition, though not one that parity forbids, and can shrink the spread between polarisations. r²SCAN+rVV10 misplaces the f levels of Pa, so the transitions from or to them are unreliable.", "The onsets share the error of HSE06's gap. In our three tests on gaps that end in an empty f level, HSE06 without spin–orbit coupling lay 0 to 1.1 eV above the measured optical gap.", "Coordinates of k are in the reciprocal axes of the conventional cell.", "The remaining notes are on the crystal's structure and ground state.", "Few compounds of Pa have been made, so a missing competing phase is likelier than usual.", "The gap in r²SCAN+rVV10 is typically 20 to 30% too narrow, by our tests.", "With spin–orbit coupling a gap in r²SCAN+rVV10 is usually too narrow, so it needn't be nearer the real one than the gap without."], "caution": "Some of these results are doubtful; see the notes after them.", "structure": {"cell": {"a": 8.201, "b": 4.399, "c": 8.574, "beta": 107.31}, "sites": [["Cs", "1a", 0, 0, 0], ["Cs", "1e", 0.5, 0.5, 0], ["Rb", "1f", 0, 0.5, 0.5], ["Pa", "1g", 0.5, 0, 0.5], ["Se", "2m", 0.295, 0, 0.6919], ["Se", "2n", 0.3081, 0.5, 0.3141]], "relaxed_in": "r²SCAN+rVV10", "starting_structure": "a calculated one from the Alexandria database"}, "values": {"refractive_index_at_long_wavelengths": 2.17, "electronic_permittivity": 4.72, "refractive_index_at_589_nm": 2.36, "refractive_index_at_589_nm_by_polarisation": {"at 50° from a": 2.17, "along b": 2.43, "at 32° from c": 2.46}, "birefringence_at_long_wavelengths": 0.203, "birefringence_at_589_nm": 0.282, "abbe_number": null, "onset_of_direct_absorption_at_1_per_μm_eV": 2.5, "onset_above_band_gap_eV": 0.3, "onset_of_direct_absorption_at_10_per_μm_eV": 2.99, "direct_absorption_at_589_nm_per_μm": 0, "efficiency_of_an_ideal_solar_cell_0.5_μm_thick_by_direct_absorption_percent": 10.9}, "ground_state": {"method": "r²SCAN+rVV10", "program": "dft", "energy_above_hull_meV_per_atom": 0, "magnetic_order": "none"}, "notes_on_the_results": {"notes": ["Every transition is moved up by 0.90 eV, which makes the least direct gap 2.37 eV, as in HSE06. The band gap in HSE06 is 2.19 eV, and without phonons nothing is absorbed between the two.", "The transition across r²SCAN+rVV10's least direct gap, at the zone-boundary point k = (0.5, 0, −0.5), is forbidden or nearly so: its Kane energy 2|p|²/m is under 0.01 eV. The first transition at that point whose mean Kane energy is 1 eV or more lies 1.90 eV higher.", "Some polarisation reaches 1 per μm at 2.47 eV, and at 2.82 eV all of them do, a spread of 0.36 eV. The first polarisation lies along b and the last at 45° from a, 90° apart.", "Up to 9 eV, the mean ε₂, smoothed by 0.1 eV, has peaks of 3.8 at 3.7 eV, 6.0 at 5.2 eV, 3.9 at 6.7 eV and 4.3 at 7.8 eV.", "The mean index rises by 0.2814 from 656 to 486 nm, for an Abbe number of 4.8, which doesn't count, since the crystal absorbs at or near those wavelengths.", "Sunlight (AM1.5G) offers 10.7 mA/cm² above the band gap of 2.19 eV, of which a film 500 nm thick on a mirror, with no reflection at its front, absorbs 6.3 by direct transitions. With only the radiative loss of a perfect absorber with that gap, a film's efficiency would be 10.9%.", "Spin–orbit coupling, which is left out, narrows the least direct gap by 0.24 eV, and may move the onsets by as much."]}, "run_times": {"this_property": ["HSE06 single point with band energies (8 atoms, 54 k-points, bands at 7 k-points): 2.9 min on 16 vCPUs (AMD EPYC).", "r²SCAN+rVV10 single point with independent-particle optics (8 atoms, 60 k-points, 30-point k-mesh for the optics, 115 bands, k·p interpolation between the k-points): 45 s on 4 vCPUs (AMD EPYC).", "r²SCAN+rVV10 single point with independent-particle optics (8 atoms, 60 k-points, 1 k-point for the optics, 27 empty bands): 28 s on 4 vCPUs (AMD EPYC).", "Together these used 50 vCPU-minutes."]}}